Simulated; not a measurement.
{"formula": "SrIn0.75Y1.25O4", "space_group": "Pnma", "property": "random alloy", "of": {"alloy": "Sr(In1-xYx)2O4", "x": 0.625}, "method": {"name": "r²SCAN on a special quasirandom cell of 112 atoms, at 0 K and without the entropy of mixing; the gap is HSE06's without spin–orbit coupling, self-consistent on one k-point, plus what a dense mesh adds in the end members, and with degenerate band edges averaged", "program": "The DFT code, and icet 4.0 for the arrangement", "known_error": "In our tests on crystals other than halides to which it gave 4 to 6 eV, HSE06 missed 14 measured band gaps by 0.4 eV on average, nearly always too narrow, and 28 edges of absorption by as much, either way; in 15 alloys, mostly of tetrahedral semiconductors, its bowing was 0.2 eV off on average."}, "notes": ["The distances are means over each shared site's 6 nearest atoms.", "In is spread evenly over 2 kinds of site, though real atoms may prefer one."], "values": {"band_gap_eV": 4.62, "band_gap_with_spin_orbit_eV": 4.62, "gap_type": "direct", "valence_top_at": "Γ", "conduction_bottom_at": "Γ", "end_members_gaps_in_this_structure_eV": {"SrIn2O4": 3.46, "SrY2O4": 5.31}, "mixing_energy_meV_per_atom": 15.3, "interaction_parameter_eV_per_shared_site": 0.229, "formation_energy_eV_per_atom": -3.092, "density_g_per_cm3": 5.85, "volume_Å3_per_atom": 14.14, "volume_above_vegards_law_percent": 0.2, "mean_nearest_neighbour_distances_Å": {"In–O": 2.23, "Y–O": 2.28}}, "structure": {"cell": {"a": 10.017, "b": 3.356, "c": 11.777}, "sites": [["Sr", "4c", 0.2464, 0.25, 0.1504], [{"In": 0.375, "Y": 0.625}, "4c", 0.0744, 0.25, 0.3881], [{"In": 0.375, "Y": 0.625}, "4c", 0.0784, 0.25, 0.891], ["O", "4c", 0.078, 0.25, 0.576], ["O", "4c", 0.2896, 0.25, 0.8286], ["O", "4c", 0.3763, 0.25, 0.5211], ["O", "4c", 0.4829, 0.25, 0.2829]], "relaxed_in": "r²SCAN", "starting_structure": "one between the relaxed SrIn2O4 and SrY2O4, both begun in the structure of SrIn2O4, which is a measured one from the Crystallography Open Database"}, "ground_state": {"method": "r²SCAN", "program": "dft", "energy_above_hull_meV_per_atom": 15}, "notes_on_the_results": {"notes": ["The bowing is of the gap at Γ, which is 3.52 eV in SrIn2O4 and 5.31 in SrY2O4.", "The structure is the supercell's average, in SrIn2O4's symmetry, and the atoms lie up to 0.10 Å from its sites. A learned potential took the relaxation's first steps, and DFT finished it.", "The formation energy is relative to fcc Sr (ferromagnetic in r²SCAN, unlike the real metal; the moments lower that metal by about 8 meV per Sr atom), tetragonal In, hcp Y (ferromagnetic in r²SCAN, unlike the real metal; the moments lower that metal by about 40 meV per Y atom) and O₂ molecules."]}, "run_times": {"this_property": ["r²SCAN single point (28 atoms, 24 k-points, spin-polarised): 6 s on 16 vCPUs (AMD EPYC).", "r²SCAN single point (28 atoms, 108 k-points): 46 s on 4 vCPUs (Intel Xeon Platinum 8259CL).", "r²SCAN relaxation (28 atoms, 24 k-points, 4 steps): 37 s on 4 vCPUs (Intel Xeon Platinum 8175M).", "r²SCAN single point with band energies (28 atoms, 24 k-points, bands at 71 k-points): 15 s on 16 vCPUs (Intel Xeon).", "r²SCAN single point with band energies, 2 runs (28 atoms, 24 k-points): 19 s (bands at 37 k-points) and 28 s (bands at 10 k-points) on 4 vCPUs.", "The learned potential PET-MAD, first guess at the structure, which DFT may not use (28 atoms): 13 s on 4 vCPUs (AMD EPYC).", "r²SCAN single point, 4 runs (28 atoms): from 15 s (32 k-points) to 29 s (20 k-points, spin-polarised) on 4 vCPUs (AMD EPYC), summing to 88 s.", "r²SCAN single point (28 atoms, 96 k-points): 11 s on 16 vCPUs (AMD EPYC).", "r²SCAN relaxation, 4 runs: from 7 s (28 atoms, 12 k-points, 6 steps) to 79 s (112 atoms, 2×2×2 k-mesh, 5 steps) on 16 vCPUs (AMD EPYC), summing to 1.7 min.", "r²SCAN single point with band energies, 2 runs: 15 s (28 atoms, 24 k-points, bands at 66 k-points) and 46 s (112 atoms, 1 k-point, bands at 7 k-points) on 16 vCPUs (AMD EPYC).", "r²SCAN single point with band energies, 3 runs (28 atoms): from 13 s (4 k-points, bands at 5 k-points) to 14 s (24 k-points, bands at 4 k-points) on 4 vCPUs (AMD EPYC), summing to 40 s.", "The learned potential PET-MAD, relaxations of the shaken end members, with the choice of their supercell (112 atoms): 59 s on 4 vCPUs (AMD EPYC).", "HSE06 single point with band energies, 4 runs (28 atoms, bands at 5 k-points): from 23 s (24 k-points) to 49 s (4 k-points) on 16 vCPUs (AMD EPYC), summing to 2.4 min.", "icet and the learned potential PET-MAD, search for a special quasirandom structure, and its relaxation to start DFT from (112 atoms): 62 s on 4 vCPUs (AMD EPYC).", "r²SCAN+SOC single point with band energies, 2 runs (28 atoms, 4 k-points, bands at 5 k-points): 11 to 12 s each on 16 vCPUs (AMD EPYC).", "HSE06 single point with unfolded bands (112 atoms, 1 k-point, bands at 5 k-points): 36 min on 16 vCPUs (AMD EPYC).", "Together these used 12 vCPU-hours.", "Its runs, timed or not, include those on its pure end members."]}}